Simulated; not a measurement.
{"formula": "Mg2GaO2(BO3)", "space_group": "Pbam", "property": "electronic permittivity and Born charges", "method": {"name": "HSE06 perturbation theory, with the ions held, on the structure from r²SCAN", "program": "dft", "known_error": "In our tests of HSE06 on 19 crystals without moments, the electronic permittivity was typically 2% from the measured one, and at worst 35% too low."}, "notes": ["The indices and the reflectance, at normal incidence, hold well below the gap and above the vibrations, and the polarisability is by Clausius and Mossotti's relation. A single permittivity is a mean over directions, and the single index and the reflectance follow from the mean electronic permittivity. The principal indices are listed lowest first, and the birefringence is their spread.", "Tensors have x along a and y in the plane of a and b, and a Born tensor is that of the atom at its site's listed position, with a row for each direction of the field. An element's sites are numbered in the structure's order.", "The structure's stability wasn't tested in HSE06.", "The remaining notes are on the crystal's structure and ground state.", "The gap in r²SCAN is typically 20 to 30% too narrow, by our tests."], "structure": {"cell": {"a": 9.226, "b": 12.252, "c": 2.969}, "sites": [["Mg", "2a", 0, 0, 0], ["Mg", "2d", 0, 0.5, 0.5], ["Mg", "4g", 0.0012, 0.2812, 0], ["Ga", "4h", 0.2392, 0.1159, 0.5], ["B", "4h", 0.2278, 0.8601, 0.5], ["O", "4g", 0.1104, 0.1431, 0], ["O", "4g", 0.1199, 0.577, 0], ["O", "4h", 0.1238, 0.358, 0.5], ["O", "4h", 0.1502, 0.9568, 0.5], ["O", "4h", 0.1515, 0.7622, 0.5]], "relaxed_in": "r²SCAN", "starting_structure": "a guess, made by putting other elements into another crystal's structure, and relaxing or resizing it with learned potentials"}, "values": {"electronic_permittivity": 3.05, "refractive_index": 1.75, "principal_refractive_indices": [1.744, 1.744, 1.753], "birefringence": 0.009, "reflectance_below_the_gap": 0.074, "electronic_polarisability_Å3_per_formula_unit": 8.14, "electronic_permittivity_tensor": [[3.04, 0, 0], [0, 3.07, 0], [0, 0, 3.04]], "born_charges_e": [{"site": "Mg1", "mean": 2.1, "tensor": [[2.39, 0.19, 0], [-0.09, 1.9, 0], [0, 0, 2.01]]}, {"site": "Mg2", "mean": 2.14, "tensor": [[2.23, 0.07, 0], [0.11, 2.1, 0], [0, 0, 2.07]]}, {"site": "Mg3", "mean": 2.11, "tensor": [[2.32, -0.07, 0], [0.02, 2.0, 0], [0, 0, 2.01]]}, {"site": "Ga", "mean": 3.12, "tensor": [[2.69, 0.07, 0], [0.31, 3.16, 0], [0, 0, 3.52]]}, {"site": "B", "mean": 2.13, "tensor": [[2.56, -0.01, 0], [-0.07, 2.96, 0], [0, 0, 0.89]]}, {"site": "O1", "mean": -1.93, "tensor": [[-1.91, 0.1, 0], [0.1, -1.73, 0], [0, 0, -2.14]]}, {"site": "O2", "mean": -2.03, "tensor": [[-2.02, -0.2, 0], [-0.17, -1.69, 0], [0, 0, -2.37]]}, {"site": "O3", "mean": -1.78, "tensor": [[-2.47, -0.01, 0], [-0.02, -1.55, 0], [0, 0, -1.31]]}, {"site": "O4", "mean": -1.88, "tensor": [[-1.74, 0.26, 0], [0.4, -2.58, 0], [0, 0, -1.31]]}, {"site": "O5", "mean": -1.87, "tensor": [[-1.74, -0.31, 0], [-0.29, -2.57, 0], [0, 0, -1.31]]}]}, "ground_state": {"method": "r²SCAN", "program": "dft", "energy_above_hull_meV_per_atom": 0, "magnetic_order": "none"}, "run_times": {"this_property": ["HSE06 single point (36 atoms, 8 k-points): 15 s on 16 vCPUs (Intel Xeon).", "HSE06 DFPT permittivity and Born charges with their ground state (36 atoms, 8 k-points, further k-points of its own for the field's response): 2.8 min on 16 vCPUs (Intel Xeon).", "Together these used 49 vCPU-minutes."]}}